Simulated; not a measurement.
{"material": "amorphous Sb₂₆Se₇₄", "nominal_atomic_percent": {"Sb": 26.0, "Se": 74.0}, "how_its_cells_were_made": "A learned potential (a NEP) made 4 melts of about 100 atoms. Molecular dynamics on the forces of r²SCAN+rVV10, by our DFT code at Γ and a low cutoff, cooled them from 1200 to 300 K at 14 K/ps, under 0.3 GPa. The same functional and build, without spin, then relaxed each glass's atoms and volume at 0 K. The load was chosen to bring six trial glasses near their measured densities when a learned potential cooled them. So fast a quench leaves more disorder than a real glass has, and keeps some of its melt's bonds. The composition may really crystallise or unmix.", "cell": "Number 1 of 4. One cell's values scatter about the glass's.", "atoms_in_the_cell": {"Sb": 26, "Se": 74}, "structure": {"method": "A quench on DFT's forces, last relaxed in r²SCAN+rVV10 by our DFT code.", "cubic_cell_side_angstrom": 14.562, "positions_angstrom": {"Sb": [[2.84, 12.38, 6.25], [7.54, 4.01, 0.51], [7.83, 6.37, 10.88], [2.14, 1.3, 3.81], [5.13, 0.48, 8.12], [9.86, 0.86, 1.74], [9.42, 4.88, 5.19], [2.7, 9.44, 8.92], [14.41, 10.31, 5.11], [0.83, 6.43, 6.8], [10.02, 10.65, 1.99], [11.08, 13.48, 5.0], [10.53, 12.3, 13.31], [8.91, 12.68, 9.68], [5.55, 1.76, 13.49], [4.23, 7.4, 5.12], [4.43, 4.22, 2.39], [14.4, 8.03, 11.62], [6.67, 9.04, 3.22], [4.43, 6.41, 12.21], [6.5, 12.29, 1.14], [3.91, 3.54, 6.09], [2.99, 13.45, 14.41], [2.01, 10.42, 1.56], [13.66, 12.45, 10.44], [10.41, 8.58, 11.38]], "Se": [[13.58, 3.44, 9.49], [8.97, 7.92, 7.57], [13.24, 4.45, 13.81], [0.74, 5.58, 13.69], [13.45, 3.19, 1.21], [9.74, 3.78, 10.45], [11.65, 6.23, 11.48], [2.33, 12.01, 8.82], [0.43, 1.51, 0.65], [12.38, 7.02, 5.33], [7.24, 14.21, 6.84], [11.85, 4.87, 6.14], [0.67, 11.21, 13.93], [11.7, 11.03, 4.69], [7.64, 2.13, 2.3], [9.05, 9.44, 4.08], [8.62, 11.26, 11.87], [13.91, 1.75, 11.03], [12.56, 9.96, 11.84], [8.92, 14.25, 14.1], [7.85, 10.1, 0.53], [11.95, 5.96, 9.09], [9.92, 7.7, 13.86], [0.49, 0.09, 9.79], [6.13, 4.54, 11.48], [2.09, 9.4, 11.47], [3.4, 6.43, 7.41], [10.37, 5.01, 2.78], [5.66, 5.06, 4.66], [9.7, 2.19, 12.29], [1.0, 4.84, 9.83], [5.41, 7.15, 0.02], [13.23, 1.96, 4.28], [13.9, 1.71, 6.48], [9.28, 2.26, 5.42], [4.67, 0.52, 1.04], [5.57, 3.03, 8.03], [5.91, 8.17, 10.99], [9.95, 3.62, 14.1], [5.56, 11.36, 3.39], [0.33, 8.62, 8.14], [10.53, 11.15, 8.34], [8.97, 13.6, 3.4], [11.42, 8.71, 0.77], [2.6, 3.24, 10.33], [3.69, 6.58, 1.52], [14.19, 10.16, 2.52], [4.6, 1.4, 4.65], [6.29, 0.14, 10.44], [10.5, 1.81, 7.39], [13.61, 12.56, 0.5], [12.6, 12.23, 8.05], [1.91, 2.68, 12.56], [0.42, 12.82, 5.51], [8.42, 6.02, 1.93], [11.36, 8.07, 8.32], [4.24, 0.56, 11.61], [13.65, 0.03, 13.89], [12.86, 14.38, 3.29], [6.28, 8.68, 5.89], [11.55, 13.74, 11.37], [8.88, 2.02, 9.09], [8.13, 5.9, 8.29], [2.29, 12.88, 2.29], [2.04, 3.91, 3.32], [6.98, 11.09, 8.92], [6.64, 11.93, 6.7], [13.66, 6.4, 3.45], [1.15, 7.28, 4.26], [4.66, 11.49, 13.99], [0.21, 7.83, 14.19], [1.71, 1.29, 6.4], [3.7, 3.63, 13.83], [2.64, 10.0, 5.27]]}}, "density": {"method": "The volume that r²SCAN+rVV10 gave in our DFT code, after its own quench.", "known_error": "It wasn't checked against measurements of glasses with Sb or Te.", "g_per_cm3": 4.84}, "thermal_conductivity": {"method": "Calculated by the harmonic theory of Allen and Feldman, in r²SCAN+rVV10 without spin, by our plane-wave PAW DFT code. That relaxed the cell's atoms again at its volume, to 0.003 eV/Å, and found its force constants by perturbation theory, at 300 eV and Γ. They were interpolated to 4×4×4 wavevectors, with the long-ranged forces of the Born charges. A mode's diffusivity sums its couplings to the others by the heat flux, and we gave that sum's delta function a Gaussian's standard deviation of 0.32 meV, which is four spacings of the lower half of the modes. The modes have Bose–Einstein statistics, and the structure is frozen at every temperature. Anharmonicity, the long free paths of sound waves, any electrons' heat and a film's interfaces are left out.", "known_error": "It usually reads low, and it failed its check on changes. For about 35 chalcogenide glasses and films at room temperature, it gave a median of about 0.75 of the measured value, and 0.6 to 1.15 for eight in ten. Most bulk selenides read about 0.7, as did Ge₂Sb₂Te₅, the best-measured film, while one laboratory's films and two Te-rich glasses mostly read high. It followed the changes among bulk Ge–Ga–Se glasses, but among like tellurides it did worse than assuming none. Other temperatures are unchecked, and many such glasses soften or crystallise below 600 K. Those checks were on cells that learned potentials had cooled, and none has tested cells that DFT cooled.", "at_300_k_w_per_m_k": 0.141, "along_x_y_and_z_at_300_k_w_per_m_k": [0.122, 0.141, 0.159], "by_temperature_w_per_m_k": {"100 K": 0.129, "150 K": 0.136, "200 K": 0.138, "250 K": 0.14, "300 K": 0.141, "400 K": 0.141, "500 K": 0.142, "600 K": 0.142}}, "dielectric_response": {"method": "Perturbation theory in r²SCAN+rVV10 by our DFT code, on one shifted k-point, with the ions' part from the harmonic modes at Γ. One soft mode can dominate that part in a cell.", "known_error": "These weren't checked against measurements, and defect levels in a quenched cell's gap can inflate them. In 99 chalcogenide cells the electronic constant was a median 6% above that of a method in VASP, and the static one 9%.", "electronic_dielectric_constant": 9.05, "static_dielectric_constant": 16.5, "mean_born_charges_e": {"Sb": 2.74, "Se": -0.96}}, "run_times": ["r²SCAN+rVV10 relaxation, perturbation theory with a field and Allen–Feldman sums in our DFT code (100 atoms): 2,674 s on 16 vCPUs (Intel Xeon)."]}